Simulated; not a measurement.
{"formula": "NbCo2Ru", "space_group": "P4/mmm", "property": "Bader charges", "method": {"name": "r²SCAN, with Bader's analysis of the density", "program": "our DFT code", "known_error": "In our tests on over 100 crystals, our DFT code's and VASP's mean charges of an element differed by 0.01 e in the median, and by about 0.3 e at most, in perchlorates, where our DFT code's match a calculation with all the electrons."}, "notes": ["A Bader charge is not an oxidation state: in a salt it's usually smaller, and in an alloy it also counts how the atoms share the space.", "Our own script averages the atoms' charges, and gives any maximum of the density on a bond between two like atoms of a non-metal or metalloid to those atoms.", "Electrons between the atoms, as in an electride, count as an atom's unless the density has a maximum there.", "The remaining notes are on the crystal's structure and ground state.", "r²SCAN puts the magnetic metals Cr, Fe and Co too low in energy beside many of their compounds, so one that has been made can seem unstable, most of all where that element is among its competing phases.", "r²SCAN can give a metal moments that are too large, or that the real one lacks, and can choose the wrong order."], "structure": {"cell": {"a": 3.776, "c": 3.686}, "sites": [["Nb", "1a", 0, 0, 0], ["Co", "2e", 0, 0.5, 0.5], ["Ru", "1c", 0.5, 0.5, 0]], "relaxed_in": "r²SCAN", "starting_structure": "a calculated one from the Alexandria database"}, "values": {"mean_charges_e": {"Nb": 1.21, "Co": -0.26, "Ru": -0.7}, "mean_basin_volumes_Å3": {"Nb": 12.4, "Co": 12.0, "Ru": 16.2}}, "ground_state": {"method": "r²SCAN", "program": "our DFT code", "energy_above_hull_meV_per_atom": 61, "magnetic_order": "antiferromagnetic"}, "run_times": {"this_property": ["Our DFT code, r²SCAN single point with Bader charges (8 atoms, 810 k-points, spin-polarised): 87 s on 4 vCPUs (AMD EPYC)."]}}